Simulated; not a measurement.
{"formula": "MgZn2Mn3O8", "space_group": "P1", "property": "orbital make-up of the electronic states", "method": {"name": "r²SCAN+U (U = 1.7 eV on Mn), with Löwdin's projections of the states", "program": "our DFT code", "known_error": "In our tests on eleven compounds of Cr to Ni, VASP's U, which acts on other orbitals than our DFT code's, gave the d states 1 to 9 points more of the valence edge, in one made the lowest empty state another band's, and moved the d states' centre up by up to 0.4 eV and the anion's p down by up to 0.6 in the five where those were compared, while another choice of orbitals often changes a share by 10 to 60% of itself."}, "notes": ["Our DFT code projects the states on free atoms' orbitals, made orthogonal by Löwdin's method, and our own script averages over energy, so counts and shares are approximate.", "A shell's centre is the mean energy of the middle 80% of its filled states, over all its element's atoms, and its marks are the means around their 10% and 90% points. Its count includes its share of the bonds, so a formally empty shell has one too.", "What a shell has below the lowest energy that is counted, as in the 2s bands of N, O and F, is left out, so its count can be short.", "In our tests against measurement (in arXiv:1505.05245 and arXiv:2007.11150), r²SCAN put the d states of Zn and Cd 1.6 to 3.2 eV too high.", "Energies are from the valence-band top, and states are counted down to −12 eV, or −17 for Zn 3d. A shell may have gaps between its marks, so its centre is a mean and needn't be a level. Weight in a distant band can pull a mark far out, and the centre too.", "The U lowers the filled states of the shell that it acts on and raises the empty ones, so these figures depend on its size.", "The shares of the highest filled and the lowest empty state are means over any states that are degenerate with them. Those within 0.3 eV can differ, since a flatter band nearby can outweigh that state.", "The rest of the states lies in shells that aren't named, such as most elements' outer s, or in no orbital, as between the atoms. Most metals' empty p shells aren't projected on, so their neighbours' counts and shares take in part of that weight.", "The remaining notes are on the crystal's structure and ground state.", "In our tests on oxides, the gap in r²SCAN with a U missed measured ones by 0.5 eV on average, and was about as often too wide as too narrow.", "r²SCAN+U can choose the wrong magnetic order, or give one to a crystal that really has none."], "caution": "The crystal's structure or ground state is in some doubt; see the notes after the results.", "values": {"filled_shells": {"Zn 3d": {"electrons_per_atom": 9.9, "centre_eV": -5.5, "lower_mark_eV": -6.5, "upper_mark_eV": -3.3}, "Mn 3d": {"electrons_per_atom": 4.9, "centre_eV": -4.22, "lower_mark_eV": -6.6, "upper_mark_eV": -1.6}, "O 2p": {"electrons_per_atom": 5.2, "centre_eV": -3.8, "lower_mark_eV": -6.5, "upper_mark_eV": -1.5}}, "shares_within_0.3_eV_of_the_valence_band_top_percent": {"O 2p": 57, "Mn 3d": 37, "Zn 3d": 2, "the rest": 4}, "shares_within_0.3_eV_of_the_conduction_band_bottom_percent": {"Mn 3d": 53, "O 2p": 36, "the rest": 10}, "shares_of_the_highest_filled_state_percent": {"O 2p": 59, "Mn 3d": 37, "Zn 3d": 1, "the rest": 3}, "shares_of_the_lowest_empty_state_percent": {"Mn 3d": 55, "O 2p": 30, "Zn 3d": 1, "the rest": 14}}, "structure": {"cell": {"a": 5.072, "b": 5.503, "c": 5.897, "alpha": 63.13, "beta": 86.19, "gamma": 82.53}, "sites": [["Mg", "1a", 0, 0, 0], ["Zn", "1a", 0.4717, 0.2199, 0.6491], ["Zn", "1a", 0.5259, 0.7994, 0.3534], ["Mn", "1a", -0.0033, 0.7381, 0.718], ["Mn", "1a", 0.0041, 0.2722, 0.2707], ["Mn", "1a", 0.503, 0.5066, 0.0112], ["O", "1a", 0.133, 0.1105, 0.6086], ["O", "1a", 0.1679, 0.6066, 0.1221], ["O", "1a", 0.3014, 0.1216, 0.1416], ["O", "1a", 0.3533, 0.5757, 0.682], ["O", "1a", 0.6642, 0.4407, 0.3306], ["O", "1a", 0.7008, 0.8926, 0.8517], ["O", "1a", 0.8544, 0.3875, 0.9319], ["O", "1a", 0.861, 0.9374, 0.3553]], "relaxed_in": "r²SCAN+U (U = 1.7 eV on Mn)", "starting_structure": "a calculated one from the Materials Project"}, "ground_state": {"method": "r²SCAN+U", "program": "our DFT code", "energy_above_hull_meV_per_atom": 98, "magnetic_order": "antiferromagnetic"}, "notes_on_the_results": {"notes": ["The remaining notes are on the crystal's structure and ground state.", "Learned potentials relaxed some other structures of this formula and put them higher, and DFT didn't calculate them, so one may still be lower.", "The electrons with a U may settle in several states, and this is the lowest that a search found in this cell."]}, "run_times": {"this_property": ["Our DFT code, r²SCAN+U single point with density of states (28 atoms, 75 k-points, 792-point k-mesh for the density of states, spin-polarised): 7.8 min on 16 vCPUs (AMD EPYC)."]}}